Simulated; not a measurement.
{"step": "SiH2I2* → SiH2I* + I*", "covered_by": "CH3*, 12 in the cell, or 7.9 a nm²", "face": "TaSi₂(10-12)", "about": "Part of a network of reactions for the thermal atomic layer deposition of TaSi2 on itself. The slab was cut from the crystal at rev-vdW-DF2's lattice (a = 4.800, c = 6.586 Å), and is 7.6 Å thick, with its lowest 52% of atoms held and Si outermost. In rev-vdW-DF2 it had the lowest surface energy of 24 endings of 6 low-index faces that aren't polar, each in its smallest cell, at chemical potentials midway between those of the film's equilibria with its two neighbouring solids. In rev-vdW-DF2's tests of this slab with Cl, CO and an adatom, a finer k-mesh than the energies' moved an energy of adsorption by up to 0.009 eV (0.6%), a wider cell (where the site was the same) by 0.01 eV (0.7%), and more held layers by 0.06 eV (3.8%), where the percentages are of those energies' mean size.", "method": "Plane-wave PAW DFT in our DFT code. rev-vdW-DF2 made the structures and vibrations, from starts that learned potentials proposed, and r²SCAN+rVV10, optB88-vdW and RPBE are single points on those structures. optB88-vdW is close kin to rev-vdW-DF2, so their agreement shows little. RPBE has no dispersion, so it binds large fragments too weakly, to the slab and to each other. A star marks what is adsorbed. Energies are electronic, with no zero-point energy unless they say so. PET-MAD ran with D3 dispersion. The slab is Ta27Si60, with its lowest 45 atoms held, in a cell of 1.53 nm² by 27.5 Å, with a dipole correction. Its k-mesh is 2×2 shifted for structures and 3×3 shifted for energies, which are extrapolated from a Gaussian smearing of 0.2 eV. Each energy had a search for lower electronic states. rev-vdW-DF2's also tested for a magnet, and the other methods have spin only where it found one. In a bond or a structure the slab's atoms are marked (s) and the layer's (l), and z is from the slab's highest atom under the layer alone. Atoms count as bonded within 1.22 times the sum of their covalent radii plus 0.1 Å, and hollows of different stacking aren't told apart. Wavenumbers are with the slab held still, so by the reduced mass the stretch of a bond to one of its atoms is too low, by up to about half where that atom is much the lighter. The layer is held still too, so the stretch of a heavy atom's bond to one of its light atoms can be several times too low. The layer's copies are spectators, and whatever the equation names is added to them. Every structure has that same count, which stay whole on the slab but are arranged anew, and its energy is taken against the layer alone, as its own search arranged it, which needn't be the lowest way. What is added can squeeze the spectators into the rest of a small cell, which can cost more than on a wide face at this coverage. Only a metal atom that is added, bare or in a complex, may bond to spectators, and not if one of its ligands is their like. Any other bond to one counts as another species, and so as another step. Whether such a layer would form, or last at a process's temperature, isn't tested here. Each reactant and product is at its lowest found, in a cell of its own with the whole layer. But SiH2I2* was sought by landing the free molecule, so a lower form may lie behind a barrier. A path may pass through such a form, and the values still count from the given one.", "the_layer_alone_in_rev-vdW-DF2": {"copies_by_their_bonds": {"C to 1 Si": 7, "C to 1 Si and 1 Ta; H to 1 Ta": 3, "C to 1 Ta": 2}, "it_rebuilds_the_face": "It moves atoms of the slab by up to about 1.1 Å."}, "search": "The learned potential PET-MAD began 18 scans and 40 guesses with the bonds half made, tried tops in 112 further arrangements of the spectators, and refined the lowest. Another search began from a low pose of SiH2I2* that DFT had relaxed. DFT tried only the lowest few paths, and a lower one may exist. Moves between sites, of the spectators too, are taken to be faster than the step.", "known_errors": ["Against 15 barriers of small molecules on Ru, Rh, Ir and NiAl, derived from measurements (three are those of functionals that match molecular beams, one of them RPBE), the mean absolute error was 0.41 eV (46% of the mean size) in rev-vdW-DF2, 0.50 (55%) in r²SCAN+rVV10, 0.35 (39%) in optB88-vdW and 0.16 (18%) in RPBE. On average rev-vdW-DF2 put the 7 from the gas 0.56 eV (77%) too low, the 5 splittings on the surface 0.29 eV (31%) too low and the 3 recombinations 0.28 eV (22%) too high. In rev-vdW-DF2, 29 differences between them of over 0.2 eV (0.87 on average) were 58% off, and 86% had the right sign. So rev-vdW-DF2 missed our pass mark (0.2 eV and 25%, with differences under 50% off and 85% right in sign). RPBE met it. Trends between faces are barely tested. No measured case had a halogen, a precursor or a large ligand, or was on Mo or a silicide.", "That check is of clean faces. Among spectators only two values were checked, water's binding among O on Ru and CO's barrier to burning among O on Rh (with 0.44 of a layer, against the measured 0.5), and the mean absolute error was 0.18 eV (20% of the mean size) in rev-vdW-DF2, 0.33 (37%) in r²SCAN+rVV10, 0.18 (21%) in optB88-vdW and 0.27 (30%) in RPBE. These are too few for a pass.", "A lower arrangement may exist. A fragment that is no step's reactant has seldom had such a start.", "Of 161 random states and tops on covered faces, a search twice as long from another seed found one lower by over 0.1 eV for 29 (18%), by 1.12 eV at most, and only a higher one for 25. It found one for 1 of the 2 that had none.", "In 14 random cases with no spin in the narrower cells, VASP's r²SCAN+rVV10 gave the saddles' heights over their two ends within 0.008 eV of this program's on average (1.0% of their mean size), and 0.04 eV at worst."], "outcome": "The top is a saddle that was converged on DFT's forces, with a negative curvature along its mode. DFT relaxations from its two sides gave the structures before and after it. Those could stop at 0.05 eV/Å, so either may be a shelf and no true minimum.", "top_above_the_reactants_eV": {"covered": {"rev-vdW-DF2": 2.01, "r²SCAN+rVV10": 2.2, "optB88-vdW": 2.03, "RPBE": 2.65, "range": "0.64 eV, 29% of their mean size (0.19 eV without RPBE)"}, "clean": {"rev-vdW-DF2": 0.14, "r²SCAN+rVV10": 0.1, "optB88-vdW": 0.31, "RPBE": -0.01}}, "top_above_the_free_molecule_eV": {"covered": {"rev-vdW-DF2": 1.56, "r²SCAN+rVV10": 1.69, "optB88-vdW": 1.49, "RPBE": 2.94, "range": "1.45 eV, 76% of their mean size (0.20 eV without RPBE)", "signs": "agree"}, "clean": {"rev-vdW-DF2": -1.02, "r²SCAN+rVV10": -1.05, "optB88-vdW": -0.83, "RPBE": 0.05}}, "top_above_the_products_eV": {"covered": {"rev-vdW-DF2": 2.6, "r²SCAN+rVV10": 2.84, "optB88-vdW": 2.35, "RPBE": 1.9, "range": "0.94 eV, 39% of their mean size (0.49 eV without RPBE)"}, "clean": {"rev-vdW-DF2": 1.07, "r²SCAN+rVV10": 1.13, "optB88-vdW": 1.21, "RPBE": 0.8}}, "reaction_energy_eV": {"covered": {"rev-vdW-DF2": -0.59, "r²SCAN+rVV10": -0.64, "optB88-vdW": -0.32, "RPBE": 0.75, "range": "1.39 eV, 242% of their mean size (0.32 eV without RPBE)", "signs": "differ, but only by RPBE's"}, "clean": {"rev-vdW-DF2": -0.92, "r²SCAN+rVV10": -1.03, "optB88-vdW": -0.91, "RPBE": -0.8}}, "rates": {"about": "By transition-state theory, at kT/h over the highest in free energy of the top and the two sides, with no tunnelling, diffusion or count of equivalent paths. Where two fragments meet, a constant is per site, and is to be multiplied by both coverages. The adsorbate's atoms vibrate harmonically on a rigid slab, with imaginary modes and those under 50 cm⁻¹ raised to that, which understates the entropy of what is loosely bound. They leave out the layer's own vibrations and the entropy of its arrangements.", "°C": [200, 300, 400], "forward": {"rev-vdW-DF2_zero_point_change_to_the_top_eV": -0.03, "rev-vdW-DF2_prefactor_over_the_top_at_300_°C_per_s": "1.5e+12", "log10_rate_constant_per_s": {"rev-vdW-DF2": [-8.9, -5.2, -2.6], "r²SCAN+rVV10": [-11.0, -6.9, -4.1], "optB88-vdW": [-9.1, -5.4, -2.8], "RPBE": [-15.8, -10.9, -7.4], "range": [6.9, 5.7, 4.8], "range_without_RPBE": [2.1, 1.7, 1.5]}}, "backward": {"rev-vdW-DF2_zero_point_change_to_the_top_eV": 0.02, "rev-vdW-DF2_prefactor_over_the_top_at_300_°C_per_s": "3.4e+13", "log10_rate_constant_per_s": {"rev-vdW-DF2": [-14.4, -9.5, -6.0], "r²SCAN+rVV10": [-17.0, -11.6, -7.8], "optB88-vdW": [-11.8, -7.3, -4.2], "RPBE": [-7.0, -3.4, -0.8], "range": [10.0, 8.2, 7.0], "range_without_RPBE": [5.2, 4.3, 3.6]}}, "from_the_gas": {"about": "Of an ideal gas that is trapped at every collision, and then either leaves or takes this step, on 15 sites a nm². It assumes a free way to where the path begins, which may be a ready hole in the layer, so the real chance may be orders of magnitude lower.", "collisions_per_site_and_s_at_10_Pa": [4800.0, 4400.0, 4000.0], "log10_chance_per_collision_if_the_way_in_is_free": {"rev-vdW-DF2": [-21.4, -18.4, -16.2], "r²SCAN+rVV10": [-22.9, -19.5, -17.2], "optB88-vdW": [-20.7, -17.8, -15.7], "RPBE": [-36.2, -30.6, -26.6], "range": [15.5, 12.8, 10.9], "range_without_RPBE": [2.2, 1.7, 1.5]}}}, "in_rev-vdW-DF2": {"apart": {"SiH2I2*": "it lies clear of the slab", "I*": "I to 1 Si and 1 Ta", "SiH2I*": "Si to 2 Si and 2 Ta; H to 1 Ta (×2)"}, "along_the_path": {"before": {"eV_against_the_top_on_the_structures_mesh": -1.95, "parting_I1–Si2_Å": 2.46, "bonded": "it lies clear of the slab"}, "top": {"eV_against_the_top_on_the_structures_mesh": 0.0, "parting_I1–Si2_Å": 3.27, "bonded": "Si to 1 Si"}, "after": {"eV_against_the_top_on_the_structures_mesh": -0.19, "parting_I1–Si2_Å": 3.67, "bonded": "Si to 1 Si"}}, "at_the_top": {"bonds_to_the_slab_Å": {"Si2–Si(s)": [2.81]}, "own_bonds_Å": {"Si2–H3": 1.52, "Si2–H4": 1.49, "Si2–I5": 2.51}, "bader_charge_e": -0.65, "bader_charges_e": {"I1": -0.52, "Si2": 1.64, "H3": -0.66, "H4": -0.63, "I5": -0.49}, "work_function_eV": {"the_layer_alone": 3.86, "with_it": 5.12}, "wavenumbers_cm-1": "24i 27 43 46 56 70 98 157 322 499 581 713 948 1984 2145", "to_the_nearest_spectators_Å": ["H3–H(l) 2.09", "I1–H(l) 2.70", "I1–H(l) 2.79"], "structure_Å": "I1 0.00 0.00 3.30; Si2 3.06 -1.05 2.84; H3 4.41 -1.73 2.69; H4 2.29 -2.12 3.55; I5 3.75 0.69 4.52; Si(s) 3.34 -0.34 0.15; H(l) 5.59 -2.73 1.29; H(l) -1.38 -1.60 1.61; H(l) 0.64 -2.04 1.51"}}, "notes": ["SiH2I2* is bound differently on the clean face (I to 1 Si and 1 Ta; Si to 1 Si; I to 1 Ta), so the two faces' values are of unlike states.", "The two faces' tops are bound in unlike ways, so their difference includes a change of path.", "In RPBE the reactant lies above the free molecule at this structure, so barriers and rates from that state mean little there."], "doubts": ["Some of these results are doubtful; see the notes after them."], "notes_on_the_results": {"doubts": ["SiH2I2*, with the layer, moves an atom of the slab by about 1.14 Å, so it doesn't simply lie on the face as that was cut.", "In rev-vdW-DF2 1 of 5 starts of SiH2I2* didn't stay as they were. The lowest of those became SiHI2* + H*, 1.50 eV above the given state, which may be short-lived.", "On PET-MAD 38 of 112 starts of SiH2I2* broke up, so it may split where it reaches the slab, as most of those starts put it in a ready hole in the layer. Its state is only the lowest that stayed whole.", "In rev-vdW-DF2 3 of 5 starts of SiH2I2* on the clean face didn't stay as they were. The lowest of those became SiHI* + H* + I*, 0.74 eV below the given state, which may be short-lived.", "On PET-MAD 26 of 112 starts of SiH2I2* on the clean face broke up, so it may split as it lands. Its state is only the lowest that stayed whole.", "I*, with the layer, moves an atom of the slab by about 1.78 Å, so it doesn't simply lie on the face as that was cut.", "In rev-vdW-DF2 2 of 5 starts of I* didn't stay as they were. The lowest of those moved an atom of the surface by 2.3 Å, 0.32 eV below the given state, which may be short-lived.", "I* on the clean face moves an atom of the slab by 1.39 Å, so it doesn't simply lie on the face as that was cut.", "SiH2I*, with the layer, moves an atom of the slab by about 1.0 Å, so it doesn't simply lie on the face as that was cut.", "In rev-vdW-DF2 1 of 4 starts of SiH2I* didn't stay as they were. The lowest of those moved an atom of the surface by 1.9 Å, 0.26 eV below the given state, which may be short-lived.", "The top, with the layer, moves an atom of the slab by about 1.1 Å, so it doesn't simply lie on the face as that was cut.", "Past the top one product has yet to bond to the surface. DFT didn't follow the rest of the way, so the barrier may be too low."]}, "run_times": ["a search for a fragment's layers with the learned potential PET-MAD (167 atoms): 6,184 s on 16 vCPUs (AMD EPYC).", "anneals by molecular dynamics, and relaxations with a learned potential, and not DFT (135 atoms): 141 s on one shared H100.", "relaxations with a learned potential, and not DFT (135 atoms): 2 s on one shared H100.", "rev-vdW-DF2 relaxation of a slab in our DFT code, 5 runs (135 atoms): 172 to 352 s each on 16 vCPUs (AMD EPYC, Intel Xeon).", "rev-vdW-DF2 single point on a slab in our DFT code, with a search for lower electronic states, 4 runs (135 to 140 atoms): 101 to 1,307 s each on 16 vCPUs (AMD EPYC, Intel Xeon).", "a search for a fragment's poses with the learned potential PET-MAD (92 atoms): 1,098 s on 16 vCPUs (AMD EPYC).", "a search for a step's saddles with the learned potential PET-MAD, 3 runs (92 to 140 atoms): 1,123 to 4,868 s each on 16 vCPUs (AMD EPYC, Intel Xeon).", "a search for a fragment's poses among spectators with the learned potential PET-MAD (140 atoms): 2,315 s on 16 vCPUs (AMD EPYC).", "rev-vdW-DF2 search for a saddle and its ends in our DFT code, with the learned potential PET-MAD choosing the steps, 2 runs (140 atoms): 2,137 to 3,467 s each on 16 vCPUs (AMD EPYC, Intel Xeon).", "r²SCAN+rVV10 single point on a slab in our DFT code, with a search for lower electronic states, 2 runs (135 to 140 atoms): 793 to 1,191 s each on 16 vCPUs (Intel Xeon).", "optB88-vdW single point on a slab in our DFT code, with a search for lower electronic states, 2 runs (135 to 140 atoms): 134 to 169 s each on 16 vCPUs (Intel Xeon).", "RPBE single point on a slab in our DFT code, with a search for lower electronic states, 2 runs (135 to 140 atoms): 85 to 111 s each on 16 vCPUs (AMD EPYC, Intel Xeon).", "rev-vdW-DF2 force constants of an adsorbate by finite differences in our DFT code (140 atoms): 1,424 s on 16 vCPUs (Intel Xeon)."]}